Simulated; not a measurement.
{"material": "amorphous Ta₀.₇Sr₀.₃O₂.₀₅ on Ge", "family": "amorphous insulators on silicon, germanium and other cubic channels", "design": {"channel": "Ge", "host": "Ta", "guest": "Sr", "share": 0.3, "nitrogen": 0}, "what": "one cell of amorphous Ta₀.₇Sr₀.₃O₂.₀₅", "formula": "Sr10Ta22O65", "method": "Quenched from the melt with the learned potential PET-MAD, which also gave the vibrations, and relaxed with its cell in r²SCAN (our DFT code). The gap with vibrations is from one snapshot, so its difference from the gap at rest is noisy. A gap is at Γ. It passes over one filled level for every 20 anions, and up to as many empty ones that are spread over fewer than ten atoms. The optical permittivity is from r²SCAN in VASP.", "check_against_measurements": {"summary": "This method failed its check, against internal photoemission from one group on 12 channels and photoemission from seven groups on silicon. Between channels, a change in the insulator's conduction edge over the channel's valence edge was 0.68 eV off (root mean square), where 0.5 was allowed and predicting no change gives 0.70. A change of insulator was 0.69 eV off for electrons, against 0.64, and 0.87 for holes, against 0.92. Without silica, both were about twice as far off as predicting no change. Against internal photoemission, the conduction edges of insulators other than silica lay 0.5 eV too low on silicon, on average, and 0.5 eV too high on germanium. Barriers for holes were 0.7 eV too high on average, and Al₂O₃'s and HfO₂'s on silicon 0.9 to 2.3 eV too high. Nine of the alloy channels weren't compared, SiGe among them. The channel's gap, which the barrier for electrons subtracts, is unchecked, as are the density, the permittivity and the bonds.", "properties": {}}, "caveats": ["By our own rule, a cell is partly crystallised if its cations' strongest Bragg peak is over half a perfect crystal's. Glassy ones have 0.15 to 0.4 of it, and some lie between.", "The hybrid's gaps of these glasses can miss those of real films by about 2 eV either way. Silica's is 9.9 eV against a measured 8.9 (Afanas'ev and Stesmans, 2000)."], "quench_ps": 13.8, "partly_crystallised": false, "density_g_cm3": 6.024, "optical_permittivity_zz": 3.346, "gap_ev": {"r2scan": 4.192, "hse06": 5.248, "dielectric_dependent_pbe0": 6.469, "dielectric_dependent_pbe0_with_vibrations": 6.316}, "cations": {"Sr": {"anions_around": 5.9, "median_bond_angstrom": 2.541}, "Ta": {"anions_around": 5.182, "median_bond_angstrom": 1.953}}, "largest_force_left_ev_angstrom": 0.076, "structure_from_learned_potential": {"lattice_angstrom": [[11.718, 0.0, 0.0], [0.0, 11.718, 0.0], [0.0, 0.0, 11.718]], "sites_fractional": [["O", 0.3772, 0.4664, 0.4712], ["O", 0.876, 0.9511, 0.0811], ["O", 0.9699, 0.8197, 0.3136], ["O", 0.7091, 0.5263, 0.0608], ["Sr", 0.3559, 0.3481, 0.6494], ["O", 0.1904, 0.596, 0.5357], ["O", 0.0568, 0.5666, 0.8472], ["Sr", 0.6695, 0.9658, 0.1201], ["Ta", 0.2681, 0.5528, 0.3955], ["O", 0.9966, 0.4937, 0.6165], ["O", 0.6047, 0.3497, 0.0106], ["Sr", 0.3725, 0.73, 0.1605], ["O", 0.5972, 0.6235, 0.8375], ["O", 0.1316, 0.8376, 0.4631], ["O", 0.2038, 0.7187, 0.7454], ["Sr", 0.5916, 0.4398, 0.447], ["O", 0.4716, 0.5703, 0.0554], ["O", 0.799, 0.7815, 0.8936], ["Ta", 0.3705, 0.0271, 0.0217], ["O", 0.5865, 0.9656, 0.501], ["O", 0.0059, 0.5909, 0.0972], ["O", 0.7205, 0.9921, 0.9145], ["Ta", 0.4775, 0.2082, 0.2357], ["O", 0.3331, 0.5142, 0.2327], ["Ta", 0.6865, 0.7038, 0.2806], ["Ta", 0.1244, 0.5853, 0.6898], ["Ta", 0.9828, 0.8023, 0.4809], ["O", 0.4155, 0.3489, 0.1056], ["Sr", 0.0012, 0.1975, 0.7327], ["O", 0.2167, 0.9312, 0.7377], ["O", 0.1798, 0.3962, 0.3314], ["O", 0.446, 0.0437, 0.7261], ["O", 0.8071, 0.5913, 0.7474], ["Sr", 0.3911, 0.5901, 0.8603], ["Ta", 0.0541, 0.4498, 0.9545], ["Ta", 0.7049, 0.7203, 0.7837], ["O", 0.3587, 0.9693, 0.1675], ["O", 0.673, 0.2236, 0.5227], ["Ta", 0.6246, 0.7995, 0.5169], ["O", 0.7437, 0.7422, 0.6144], ["O", 0.9522, 0.21, 0.523], ["Ta", 0.6194, 0.1009, 0.4273], ["Ta", 0.0405, 0.7064, 0.222], ["Ta", 0.8554, 0.5207, 0.1302], ["Ta", 0.5963, 0.0058, 0.8127], ["O", 0.481, 0.1895, 0.4071], ["O", 0.0325, 0.8289, 0.9199], ["O", 0.8993, 0.4269, 0.9937], ["O", 0.1672, 0.4085, 0.0718], ["O", 0.5947, 0.7743, 0.1776], ["O", 0.2266, 0.1839, 0.6683], ["O", 0.9971, 0.7149, 0.6237], ["O", 0.2378, 0.9616, 0.9579], ["O", 0.567, 0.3381, 0.2544], ["O", 0.5876, 0.0824, 0.2672], ["Ta", 0.1843, 0.8302, 0.8753], ["Sr", 0.2057, 0.972, 0.3161], ["O", 0.3058, 0.9957, 0.5147], ["O", 0.5014, 0.141, 0.0846], ["Ta", 0.2631, 0.3762, 0.1957], ["O", 0.2779, 0.7353, 0.9591], ["O", 0.5685, 0.3625, 0.6717], ["O", 0.3329, 0.6929, 0.3711], ["O", 0.8699, 0.4213, 0.2444], ["O", 0.7977, 0.2897, 0.7442], ["O", 0.492, 0.9568, 0.947], ["O", 0.9214, 0.9467, 0.5253], ["O", 0.3126, 0.2214, 0.2426], ["O", 0.9459, 0.0421, 0.8484], ["O", 0.3358, 0.1741, 0.9546], ["O", 0.5735, 0.1915, 0.8405], ["O", 0.4943, 0.7629, 0.5883], ["O", 0.6815, 0.0701, 0.6919], ["O", 0.1644, 0.7869, 0.1806], ["O", 0.7776, 0.0949, 0.3702], ["O", 0.1002, 0.6059, 0.3247], ["Sr", 0.7228, 0.4437, 0.866], ["Ta", 0.6644, 0.2371, 0.6873], ["O", 0.0355, 0.0845, 0.3316], ["O", 0.6204, 0.5475, 0.2562], ["O", 0.8336, 0.6684, 0.2085], ["Ta", 0.2995, 0.0451, 0.6623], ["O", 0.6116, 0.8554, 0.7593], ["Ta", 0.8638, 0.5882, 0.591], ["Ta", 0.8887, 0.9245, 0.931], ["Ta", 0.4702, 0.2707, 0.9488], ["Sr", 0.2974, 0.7842, 0.5624], ["O", 0.074, 0.3297, 0.866], ["O", 0.2411, 0.4908, 0.7302], ["O", 0.8841, 0.666, 0.4472], ["O", 0.786, 0.4739, 0.5206], ["Sr", 0.9807, 0.3979, 0.4181], ["O", 0.4152, 0.3815, 0.8572], ["O", 0.7113, 0.8378, 0.3686], ["Ta", 0.9231, 0.084, 0.4355], ["Ta", 0.5617, 0.4657, 0.1249], ["O", 0.611, 0.6631, 0.4282]]}, "structure_after_r2scan": {"lattice_angstrom": [[11.664, 0.466, -0.072], [0.466, 11.928, 0.492], [-0.072, 0.492, 11.722]], "sites_fractional": [["O", 0.3699, 0.4638, 0.4733], ["O", 0.9179, 0.8673, 0.0897], ["O", 0.9539, 0.8315, 0.3157], ["O", 0.7037, 0.5075, 0.0827], ["Sr", 0.359, 0.3361, 0.6563], ["O", 0.183, 0.6099, 0.5238], ["O", 0.078, 0.5604, 0.8455], ["Sr", 0.6254, 0.9557, 0.1326], ["Ta", 0.2612, 0.5617, 0.3883], ["O", 0.0128, 0.4927, 0.6211], ["O", 0.6023, 0.342, 0.018], ["Sr", 0.3483, 0.7188, 0.1444], ["O", 0.6079, 0.6217, 0.8382], ["O", 0.1274, 0.8482, 0.4583], ["O", 0.2124, 0.7171, 0.7322], ["Sr", 0.5898, 0.4406, 0.4602], ["O", 0.46, 0.5583, 0.0455], ["O", 0.8154, 0.7616, 0.8871], ["Ta", 0.3493, 0.032, 0.0004], ["O", 0.6412, 0.969, 0.5112], ["O", 0.9809, 0.6303, 0.1044], ["O", 0.7202, 0.9614, 0.9365], ["Ta", 0.4784, 0.2089, 0.2429], ["O", 0.3251, 0.5118, 0.2312], ["Ta", 0.6365, 0.6929, 0.2739], ["Ta", 0.1317, 0.5898, 0.6832], ["Ta", 0.984, 0.8029, 0.4804], ["O", 0.4133, 0.3441, 0.1177], ["Sr", 0.9974, 0.1811, 0.7573], ["O", 0.246, 0.9258, 0.7088], ["O", 0.1726, 0.4063, 0.3405], ["O", 0.4662, 0.0502, 0.7054], ["O", 0.8176, 0.5774, 0.7511], ["Sr", 0.3973, 0.5874, 0.8473], ["Ta", 0.0562, 0.4404, 0.9501], ["Ta", 0.7165, 0.7113, 0.7819], ["O", 0.342, 0.9747, 0.1486], ["O", 0.6708, 0.2261, 0.54], ["Ta", 0.6296, 0.8028, 0.5024], ["O", 0.7456, 0.7355, 0.6119], ["O", 0.9596, 0.1944, 0.5482], ["Ta", 0.6355, 0.1114, 0.4381], ["Ta", 0.0287, 0.7487, 0.2026], ["Ta", 0.8558, 0.5381, 0.1388], ["Ta", 0.6034, 0.9972, 0.8165], ["O", 0.483, 0.1819, 0.4172], ["O", 0.0414, 0.8251, 0.8826], ["O", 0.9048, 0.4533, 0.0011], ["O", 0.1586, 0.4048, 0.0796], ["O", 0.5461, 0.7697, 0.1603], ["O", 0.2384, 0.1747, 0.6413], ["O", 0.9969, 0.7136, 0.6299], ["O", 0.232, 0.9696, 0.9224], ["O", 0.5696, 0.3296, 0.2646], ["O", 0.6043, 0.0887, 0.2793], ["Ta", 0.1941, 0.8333, 0.8464], ["Sr", 0.2045, 0.9803, 0.3043], ["O", 0.3209, 0.9936, 0.4863], ["O", 0.494, 0.1383, 0.0968], ["Ta", 0.2564, 0.3791, 0.2098], ["O", 0.2906, 0.7412, 0.9415], ["O", 0.5671, 0.3669, 0.6777], ["O", 0.3367, 0.69, 0.3615], ["O", 0.8959, 0.4382, 0.2557], ["O", 0.7976, 0.2861, 0.7615], ["O", 0.4877, 0.9718, 0.9424], ["O", 0.9121, 0.9414, 0.5238], ["O", 0.3112, 0.2246, 0.2608], ["O", 0.934, 0.033, 0.8813], ["O", 0.3294, 0.1866, 0.9518], ["O", 0.5713, 0.1878, 0.8487], ["O", 0.4968, 0.8004, 0.5741], ["O", 0.7024, 0.0721, 0.7178], ["O", 0.1526, 0.8237, 0.163], ["O", 0.7903, 0.1328, 0.3783], ["O", 0.1112, 0.6366, 0.3], ["Sr", 0.7296, 0.4371, 0.883], ["Ta", 0.667, 0.2379, 0.7048], ["O", 0.0392, 0.1015, 0.3424], ["O", 0.5739, 0.5472, 0.2618], ["O", 0.7827, 0.6651, 0.2138], ["Ta", 0.3229, 0.041, 0.6307], ["O", 0.6216, 0.8549, 0.7639], ["Ta", 0.8697, 0.5831, 0.5916], ["Ta", 0.8907, 0.8971, 0.9372], ["Ta", 0.4748, 0.2668, 0.9598], ["Sr", 0.3022, 0.7802, 0.5449], ["O", 0.062, 0.3207, 0.8708], ["O", 0.2597, 0.4954, 0.716], ["O", 0.8944, 0.6698, 0.4516], ["O", 0.7983, 0.4732, 0.5276], ["Sr", 0.9865, 0.3834, 0.4386], ["O", 0.413, 0.3826, 0.8655], ["O", 0.6513, 0.8399, 0.3376], ["Ta", 0.9313, 0.0886, 0.4492], ["Ta", 0.5544, 0.4567, 0.1306], ["O", 0.6158, 0.6557, 0.4406]]}, "run_times": ["r²SCAN and HSE06 on the channel's crystal in our DFT code (8 atoms): 44 s on 16 vCPUs (Intel Xeon).", "melt, quench and vibrations of the glass with PET-MAD, 6 runs (97 atoms): 880 to 2,720 s each on 4 vCPUs (AMD EPYC, Intel Xeon).", "r²SCAN relaxation of the glass in our DFT code, 6 runs (97 atoms): 278 to 784 s each on 16 vCPUs (AMD EPYC, Intel Xeon).", "levels of the glass in our DFT code, once with HSE06 and twice with dielectric-dependent PBE0, 6 runs (97 atoms): 227 to 385 s each on 16 vCPUs (AMD EPYC, Intel Xeon).", "melt and quench of the insulator on the channel with PET-MAD, 10 runs (226 atoms): 531 to 2,724 s each on 16 vCPUs (AMD EPYC, Intel Xeon).", "r²SCAN relaxation of the stack in our DFT code, 10 runs (226 atoms): 193 to 867 s each on 16 vCPUs (AMD EPYC, Intel Xeon)."]}